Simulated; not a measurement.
{"series": "Binding of C₂H₃N₃, to give M(II) with 1 × 1,2,4-triazole, at a net charge of +2", "what_changes": "the element M", "about": "These values are gathered from the members' own records, and the series may have further members that aren't given here. A pair of members is compared in the methods that have both. The methods disagree on it if two put it in opposite orders, each by more than any stated margin, and it's otherwise too close to tell if one is within that margin. Signs are counted likewise. A percentage is null where the mean size is within the margin. Agreement between methods doesn't show that they're right.", "quantities": [{"quantity": "log₁₀ K of binding, with 12 outer waters", "methods_and_checks": ["Single points in def2-TZVPD and SMD water, with any CCSD(T) in a local approximation (DLPNO) and near its basis limit, on B3LYP-D4's structures and vibrations of the lowest forms that a learned potential proposed, at 25 °C. Any CCSD(T) has ωB97M-V's outer waters. All methods share their arrangements, which scatter by about 6 kJ/mol a solute, so small differences between members may be chance. Against 553 binding constants that were measured, or follow from measured constants, ωB97M-V's values with 12 outer waters were 2.5 powers of ten off on average (50% of their mean size), with a mean error of +1.8. The other methods' average misses were: PBE0-D3(BJ) 3.3, r²SCAN-D4 2.9, CCSD(T) 2.5 (on 131). Between like-charged cases that differ only in the ion or the ligand, the 2741 changes were off by 67% of their measured mean size, and 92% of the 1754 of a power of ten or more had the right sign. Within one oxidation state, the 2708 changes were off by 67% of their measured mean size, and 92% of the 1736 of a power of ten or more had the right sign. The check of ωB97M-V, whose marks were 2 powers of ten, 50% and 85%, was missed."], "members": [{"member": "Mn", "note": "[Mn(H₂O)₆]²⁺ + C₂H₃N₃ ⇌ [Mn(C₂H₃N₃)(H₂O)₅]²⁺ + H₂O.", "ωB97M-V": 2.4, "PBE0-D3(BJ)": 2.7, "r²SCAN-D4": 2.6}, {"member": "Fe", "note": "[Fe(H₂O)₆]²⁺ + C₂H₃N₃ ⇌ [Fe(C₂H₃N₃)(H₂O)₅]²⁺ + H₂O.", "ωB97M-V": 3.7, "PBE0-D3(BJ)": 4.0, "r²SCAN-D4": 3.9}, {"member": "Co", "note": "[Co(H₂O)₆]²⁺ + C₂H₃N₃ ⇌ [Co(C₂H₃N₃)(H₂O)₅]²⁺ + H₂O.", "ωB97M-V": 2.8, "PBE0-D3(BJ)": 2.4, "r²SCAN-D4": 2.6}, {"member": "Ni", "note": "[Ni(H₂O)₆]²⁺ + C₂H₃N₃ ⇌ [Ni(C₂H₃N₃)(H₂O)₅]²⁺ + H₂O.", "ωB97M-V": 4.0, "PBE0-D3(BJ)": 4.7, "r²SCAN-D4": 4.7}, {"member": "Cu", "note": "[Cu(H₂O)₆]²⁺ + C₂H₃N₃ ⇌ [Cu(C₂H₃N₃)(H₂O)₅]²⁺ + H₂O.", "ωB97M-V": 3.3, "PBE0-D3(BJ)": 3.2, "r²SCAN-D4": 3.4}, {"member": "Zn", "note": "[Zn(H₂O)₆]²⁺ + C₂H₃N₃ ⇌ [Zn(C₂H₃N₃)(H₂O)₅]²⁺ + H₂O.", "ωB97M-V": 3.9, "PBE0-D3(BJ)": 3.3, "r²SCAN-D4": 3.0, "CCSD(T)": 4.0}, {"member": "Ru", "note": "[Ru(H₂O)₆]²⁺ + C₂H₃N₃ ⇌ [Ru(C₂H₃N₃)(H₂O)₅]²⁺ + H₂O. Its record lists a doubt.", "ωB97M-V": 7.6, "PBE0-D3(BJ)": 9.1, "r²SCAN-D4": 10.7, "CCSD(T)": 8.6}, {"member": "Pd", "note": "[Pd(H₂O)₄]²⁺ + C₂H₃N₃ ⇌ [Pd(C₂H₃N₃)(H₂O)₃]²⁺ + H₂O. Its record lists a doubt.", "ωB97M-V": 8.9, "PBE0-D3(BJ)": 9.6, "r²SCAN-D4": 9.7, "CCSD(T)": 10.2}, {"member": "Cd", "note": "[Cd(H₂O)₇]²⁺ + C₂H₃N₃ ⇌ [Cd(C₂H₃N₃)(H₂O)₅]²⁺ + 2 H₂O.", "ωB97M-V": 3.5, "PBE0-D3(BJ)": 5.1, "r²SCAN-D4": 3.7, "CCSD(T)": 4.7}, {"member": "Sn", "note": "[Sn(H₂O)₅]²⁺ + C₂H₃N₃ ⇌ [Sn(C₂H₃N₃)(H₂O)₃]²⁺ + 2 H₂O.", "ωB97M-V": 3.4, "PBE0-D3(BJ)": 2.5, "r²SCAN-D4": 2.6, "CCSD(T)": 4.7}, {"member": "Pt", "note": "[Pt(H₂O)₄]²⁺ + C₂H₃N₃ ⇌ [Pt(C₂H₃N₃)(H₂O)₃]²⁺ + H₂O.", "ωB97M-V": 10.4, "PBE0-D3(BJ)": 11.5, "r²SCAN-D4": 11.6, "CCSD(T)": 11.6}, {"member": "Hg", "note": "[Hg(H₂O)₆]²⁺ + C₂H₃N₃ ⇌ [Hg(C₂H₃N₃)(H₂O)₅]²⁺ + H₂O.", "ωB97M-V": 4.5, "PBE0-D3(BJ)": 5.4, "r²SCAN-D4": 4.6, "CCSD(T)": 5.7}, {"member": "Pb", "note": "[Pb(H₂O)₆]²⁺ + C₂H₃N₃ ⇌ [Pb(C₂H₃N₃)(H₂O)₅]²⁺ + H₂O.", "ωB97M-V": 2.9, "PBE0-D3(BJ)": 0.5, "r²SCAN-D4": 1.5}], "agreement": {"margin": 0.5, "all methods": {"on_each_member's_sign": {"agree": 12, "disagree": 0, "too_close_to_tell": 1}, "on_each_pair's_order": {"agree": 51, "disagree": 2, "too_close_to_tell": 25}}, "PBE0-D3(BJ) against ωB97M-V": {"on_each_member's_sign": {"agree": 12, "disagree": 0, "too_close_to_tell": 1}, "on_each_pair's_order": {"agree": 53, "disagree": 0, "too_close_to_tell": 25}, "mean_difference": 0.208, "mean_absolute_difference_as_percent_of_the_mean_size": 18.8, "mean_absolute_difference_in_changes_between_members_as_percent_of_their_mean_size": 47.5}, "r²SCAN-D4 against ωB97M-V": {"on_each_member's_sign": {"agree": 13, "disagree": 0}, "on_each_pair's_order": {"agree": 53, "disagree": 1, "too_close_to_tell": 24}, "mean_difference": 0.254, "mean_absolute_difference_as_percent_of_the_mean_size": 16.2, "mean_absolute_difference_in_changes_between_members_as_percent_of_their_mean_size": 45.8}, "CCSD(T) against ωB97M-V": {"on_each_member's_sign": {"agree": 7, "disagree": 0}, "on_each_pair's_order": {"agree": 18, "disagree": 0, "too_close_to_tell": 3}, "mean_difference": 1.04, "mean_absolute_difference_as_percent_of_the_mean_size": 17.3, "mean_absolute_difference_in_changes_between_members_as_percent_of_their_mean_size": 11.8}}}, {"quantity": "log₁₀ K of binding, with no outer waters", "methods_and_checks": ["Single points in def2-TZVPD and SMD water, with any CCSD(T) in a local approximation (DLPNO) and near its basis limit, on B3LYP-D4's structures and vibrations of the lowest forms that a learned potential proposed, at 25 °C. Each species' form was chosen by ωB97M-V, allowing for outer waters, and so needn't be its lowest without them, or in another method. Against 553 binding constants that were measured, or follow from measured constants, ωB97M-V's values with no outer waters were 9.3 powers of ten off on average (185% of their mean size), with a mean error of +9.3. The other methods' average misses were: PBE0-D3(BJ) 10.0, r²SCAN-D4 10.1, LC-ωPBE-D3(BJ) 10.4, CCSD(T) 9.1 (on 188). Between like-charged cases that differ only in the ion or the ligand, the 2741 changes were off by 121% of their measured mean size, and 93% of the 1754 of a power of ten or more had the right sign. Within one oxidation state, the 2708 changes were off by 120% of their measured mean size, and 93% of the 1736 of a power of ten or more had the right sign. The check of ωB97M-V, whose marks were 2 powers of ten, 50% and 85%, was missed."], "members": [{"member": "Mn", "note": "[Mn(H₂O)₆]²⁺ + C₂H₃N₃ ⇌ [Mn(C₂H₃N₃)(H₂O)₅]²⁺ + H₂O.", "ωB97M-V": -0.2, "PBE0-D3(BJ)": 0.4, "r²SCAN-D4": -0.2, "LC-ωPBE-D3(BJ)": 0.6}, {"member": "Fe", "note": "[Fe(H₂O)₆]²⁺ + C₂H₃N₃ ⇌ [Fe(C₂H₃N₃)(H₂O)₅]²⁺ + H₂O.", "ωB97M-V": 1.7, "PBE0-D3(BJ)": 2.1, "r²SCAN-D4": 1.6, "LC-ωPBE-D3(BJ)": 2.7}, {"member": "Co", "note": "[Co(H₂O)₆]²⁺ + C₂H₃N₃ ⇌ [Co(C₂H₃N₃)(H₂O)₅]²⁺ + H₂O.", "ωB97M-V": 2.0, "PBE0-D3(BJ)": 2.4, "r²SCAN-D4": 2.1, "LC-ωPBE-D3(BJ)": 3.2}, {"member": "Ni", "note": "[Ni(H₂O)₆]²⁺ + C₂H₃N₃ ⇌ [Ni(C₂H₃N₃)(H₂O)₅]²⁺ + H₂O.", "ωB97M-V": 1.6, "PBE0-D3(BJ)": 2.3, "r²SCAN-D4": 2.0, "LC-ωPBE-D3(BJ)": 3.0}, {"member": "Cu", "note": "[Cu(H₂O)₆]²⁺ + C₂H₃N₃ ⇌ [Cu(C₂H₃N₃)(H₂O)₅]²⁺ + H₂O.", "ωB97M-V": 3.5, "PBE0-D3(BJ)": 4.2, "r²SCAN-D4": 4.2, "LC-ωPBE-D3(BJ)": 5.1}, {"member": "Zn", "note": "[Zn(H₂O)₆]²⁺ + C₂H₃N₃ ⇌ [Zn(C₂H₃N₃)(H₂O)₅]²⁺ + H₂O.", "ωB97M-V": 1.4, "PBE0-D3(BJ)": 1.8, "r²SCAN-D4": 1.1, "LC-ωPBE-D3(BJ)": 2.4, "CCSD(T)": 1.5}, {"member": "Ru", "note": "[Ru(H₂O)₆]²⁺ + C₂H₃N₃ ⇌ [Ru(C₂H₃N₃)(H₂O)₅]²⁺ + H₂O. Its record lists a doubt.", "ωB97M-V": 7.1, "PBE0-D3(BJ)": 9.7, "r²SCAN-D4": 10.6, "LC-ωPBE-D3(BJ)": 8.7, "CCSD(T)": 8.1}, {"member": "Pd", "note": "[Pd(H₂O)₄]²⁺ + C₂H₃N₃ ⇌ [Pd(C₂H₃N₃)(H₂O)₃]²⁺ + H₂O. Its record lists a doubt.", "ωB97M-V": 9.9, "PBE0-D3(BJ)": 11.3, "r²SCAN-D4": 11.1, "LC-ωPBE-D3(BJ)": 11.5, "CCSD(T)": 11.2}, {"member": "Cd", "note": "[Cd(H₂O)₇]²⁺ + C₂H₃N₃ ⇌ [Cd(C₂H₃N₃)(H₂O)₅]²⁺ + 2 H₂O.", "ωB97M-V": 1.8, "PBE0-D3(BJ)": 3.2, "r²SCAN-D4": 1.0, "LC-ωPBE-D3(BJ)": 4.0, "CCSD(T)": 3.0}, {"member": "Sn", "note": "[Sn(H₂O)₅]²⁺ + C₂H₃N₃ ⇌ [Sn(C₂H₃N₃)(H₂O)₃]²⁺ + 2 H₂O.", "ωB97M-V": 1.2, "PBE0-D3(BJ)": 1.6, "r²SCAN-D4": 0.5, "LC-ωPBE-D3(BJ)": 3.0, "CCSD(T)": 2.5}, {"member": "Pt", "note": "[Pt(H₂O)₄]²⁺ + C₂H₃N₃ ⇌ [Pt(C₂H₃N₃)(H₂O)₃]²⁺ + H₂O.", "ωB97M-V": 12.0, "PBE0-D3(BJ)": 13.7, "r²SCAN-D4": 13.4, "LC-ωPBE-D3(BJ)": 13.5, "CCSD(T)": 13.2}, {"member": "Hg", "note": "[Hg(H₂O)₆]²⁺ + C₂H₃N₃ ⇌ [Hg(C₂H₃N₃)(H₂O)₅]²⁺ + H₂O.", "ωB97M-V": 3.1, "PBE0-D3(BJ)": 4.0, "r²SCAN-D4": 3.1, "LC-ωPBE-D3(BJ)": 4.5, "CCSD(T)": 4.3}, {"member": "Pb", "note": "[Pb(H₂O)₆]²⁺ + C₂H₃N₃ ⇌ [Pb(C₂H₃N₃)(H₂O)₅]²⁺ + H₂O.", "ωB97M-V": -1.2, "PBE0-D3(BJ)": -0.9, "r²SCAN-D4": -1.5, "LC-ωPBE-D3(BJ)": -0.4, "CCSD(T)": -0.9}], "agreement": {"margin": 0.5, "all methods": {"on_each_member's_sign": {"agree": 10, "disagree": 0, "too_close_to_tell": 3}, "on_each_pair's_order": {"agree": 61, "disagree": 4, "too_close_to_tell": 13}}, "PBE0-D3(BJ) against ωB97M-V": {"on_each_member's_sign": {"agree": 12, "disagree": 0, "too_close_to_tell": 1}, "on_each_pair's_order": {"agree": 65, "disagree": 0, "too_close_to_tell": 13}, "mean_difference": 0.915, "mean_absolute_difference_as_percent_of_the_mean_size": 25.5, "mean_absolute_difference_in_changes_between_members_as_percent_of_their_mean_size": 17.4}, "r²SCAN-D4 against ωB97M-V": {"on_each_member's_sign": {"agree": 11, "disagree": 0, "too_close_to_tell": 2}, "on_each_pair's_order": {"agree": 63, "disagree": 0, "too_close_to_tell": 15}, "mean_difference": 0.392, "mean_absolute_difference_as_percent_of_the_mean_size": 20.3, "mean_absolute_difference_in_changes_between_members_as_percent_of_their_mean_size": 28.5}, "LC-ωPBE-D3(BJ) against ωB97M-V": {"on_each_member's_sign": {"agree": 11, "disagree": 0, "too_close_to_tell": 2}, "on_each_pair's_order": {"agree": 63, "disagree": 0, "too_close_to_tell": 15}, "mean_difference": 1.38, "mean_absolute_difference_as_percent_of_the_mean_size": 38.3, "mean_absolute_difference_in_changes_between_members_as_percent_of_their_mean_size": 11.4}, "CCSD(T) against ωB97M-V": {"on_each_member's_sign": {"agree": 8, "disagree": 0}, "on_each_pair's_order": {"agree": 25, "disagree": 0, "too_close_to_tell": 3}, "mean_difference": 0.95, "mean_absolute_difference_as_percent_of_the_mean_size": 20.2, "mean_absolute_difference_in_changes_between_members_as_percent_of_their_mean_size": 9.1}}}, {"quantity": "the product's shortest bond from the centre to that ligand, in Å", "methods_and_checks": ["B3LYP-D4 in C-PCM water, with no outer waters. Each species' form was chosen by ωB97M-V, allowing for outer waters, and so needn't be its lowest without them, or in another method."], "members": [{"member": "Mn", "note": "In [Mn(C₂H₃N₃)(H₂O)₅]²⁺.", "B3LYP-D4": 2.209}, {"member": "Fe", "note": "In [Fe(C₂H₃N₃)(H₂O)₅]²⁺.", "B3LYP-D4": 2.132}, {"member": "Co", "note": "In [Co(C₂H₃N₃)(H₂O)₅]²⁺.", "B3LYP-D4": 2.088}, {"member": "Ni", "note": "In [Ni(C₂H₃N₃)(H₂O)₅]²⁺.", "B3LYP-D4": 2.047}, {"member": "Cu", "note": "In [Cu(C₂H₃N₃)(H₂O)₅]²⁺.", "B3LYP-D4": 1.977}, {"member": "Zn", "note": "In [Zn(C₂H₃N₃)(H₂O)₅]²⁺.", "B3LYP-D4": 2.074}, {"member": "Ru", "note": "In [Ru(C₂H₃N₃)(H₂O)₅]²⁺.", "B3LYP-D4": 2.018}, {"member": "Pd", "note": "In [Pd(C₂H₃N₃)(H₂O)₃]²⁺.", "B3LYP-D4": 1.982}, {"member": "Cd", "note": "In [Cd(C₂H₃N₃)(H₂O)₅]²⁺.", "B3LYP-D4": 2.265}, {"member": "Sn", "note": "In [Sn(C₂H₃N₃)(H₂O)₃]²⁺.", "B3LYP-D4": 2.292}, {"member": "Pt", "note": "In [Pt(C₂H₃N₃)(H₂O)₃]²⁺.", "B3LYP-D4": 1.985}, {"member": "Hg", "note": "In [Hg(C₂H₃N₃)(H₂O)₅]²⁺.", "B3LYP-D4": 2.183}, {"member": "Pb", "note": "In [Pb(C₂H₃N₃)(H₂O)₅]²⁺.", "B3LYP-D4": 2.461}]}]}